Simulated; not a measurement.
{"what": "Modifying a surface, as before an etch: added HF, on bare InP(110)", "coverage": "1 HF molecule in the cell, which is 0.7 per nm², or 1/6 for each (1×1) cell of the unreconstructed face", "series": "The coverage changes, through 1, 3, 6, 9 and 12 in the cell.", "method": "Plane-wave PAW DFT in our DFT code, with a smooth cutoff centred on 570 eV, a Γ-centred 3×3 mesh, a dipole correction, and Gaussian smearing of 0.02 eV, extrapolated to zero. Slabs and gases were relaxed in r²SCAN+rVV10. RPBE, rev-vdW-DF2 and HSE06 are single points on the r²SCAN+rVV10 structures and lattice, and of those only rev-vdW-DF2 has dispersion. The cell keeps the untreated lattice, so a modified layer can be strained. Energies have no zero-point, thermal or spin–orbit terms, and none is a barrier. Each slab's energy had a search for lower electronic states, spin-polarised ones included (a lighter one in HSE06). Each gas is the lowest of a few shapes, in each functional's own lowest spin, which needn't be the measured ground state.", "starting_surface": "In₃₀P₃₀, over 147.0 Å². The slab was cut from the bulk crystal, with 5 atomic layers and a bare, relaxed back. The lowest 2 are held.", "search": "Basin hopping with short anneals, on the learned potentials PET-MAD-XS and PET-MAD-S (1.6), which have no spin, tried 4,476 structures, with the added atoms on the surface, in its bonds and beneath it. The lowest structures on like materials and with other added elements were also tried here, first on a learned potential. The surface's own atoms could move, but none was added or lost. A structure didn't count if a molecule had come off (but for a hydride that hydrogen bonds hold), if two like added atoms had bonded, if one lay among the held atoms, or if it stood over 6 Å above the starting top. DFT calculated 16 of them and relaxed 11, with PET-MAD-S choosing the optimiser's steps. The lowest in this cell needn't be the real surface's form, nor one that it can reach.", "known_errors": "This kind's check against measurements passed for structures, and missed for energies and levels. In r²SCAN+rVV10, 25 bond lengths of adatoms on metals, Si and Ge were off by a mean 1.3% (0.03 Å), and the commonest site was right in all 30 layers, though for I on Ni(100) the lowest structure was a rebuilt one, and not the measured overlayer. It overbound H, O, Cl and I on metals by a mean 12% of the bond to the free atom (0.41 eV in 14 cases, against a mark of 8%), and by 28% in the four with a halogen. On those 14, rev-vdW-DF2 erred by 12% and RPBE by 5%. They take the lowest calculated coverage, which can be below the measured one. In r²SCAN+rVV10, eight changes of a work function, ionisation energy or electron affinity were off by a mean 38% (0.51 eV, against a mark of 25%), and 11 of 12 measured signs were right. The largest error was 87% (2.6 eV), for O on diamond, where the search found a rebuilt layer that the real surface needn't have. No binding energy was checked on a semiconductor. Against nine measured enthalpies of reactions among main-group gases, the bare electronic energies were off by a mean 2% (0.16 eV) in r²SCAN+rVV10, 8% in RPBE, 5% in rev-vdW-DF2 and 2% in HSE06. Against four of tungsten's fluorides, which also lack spin–orbit coupling, r²SCAN+rVV10 overbound by a mean 7% (0.9 eV). Removal energies haven't been checked against measurements, and aren't etch rates. They can jump by several eV between coverages, with how well the hole heals. Of about 1,600 whose remaining atoms another calculation also reached, a fifth were over 10% lower with the rest in its lowest known form. RPBE's removal energies can be far below the others'. In one test each on Si, TiN and HfO₂, relaxing the slabs in RPBE at its own volume raised them by 1, 5 and 19% (up to 0.65 eV), which closed under a fifth of that difference. A second search, twice as hard and from another seed, ended over 0.05 eV a cell above or below the first in 3 of 78 plain overlayers, and in 33 of 76 rebuilt layers. Those 33 differed by a median 3% of the mean reaction energy (0.04 eV), and four by over 10%. On the same structures and one k-point, VASP differed from our DFT code by a mean 0.7% in both 173 reaction energies (0.01 eV) and 100 removal energies (0.03 eV).", "lowest_structure_in_r²SCAN+rVV10": "The added atoms lie on the surface, and break none of its back bonds. Still whole: 0 of the 1 HF.", "reaction_energies_eV (negative is downhill)": [{"reaction": "HF(g) → HF(surface, split or whole)", "mean_from_the_starting_surface": {"r²SCAN+rVV10": -0.96, "RPBE": -0.58, "rev-vdW-DF2": -0.81, "HSE06": -0.72}, "methods_on_its_sign": "they agree"}], "taking_off_an_atom": {"about": "The energy to take one atom of the surface into the gas, alone or with ligands from within 5 Å. PET-MAD-S ranked up to 12 unlike atoms that have enough within that reach, mostly with only their own and the nearest others, and DFT relaxed what the easiest of those left behind. That had no further search, so each value is an upper bound on its reaction's energy in this cell. A lone atom was taken from a modified site. Bonds and moves are net changes, since a like atom can drop into the hole. Only these products were tried.", "from_this_surface": [{"leaves_as": "InF(g)", "its_unpaired_electrons_in_r²SCAN+rVV10": 0, "energy_eV": {"r²SCAN+rVV10": 2.82, "RPBE": 1.55, "rev-vdW-DF2": 2.04, "HSE06": 2.47}, "methods_on_the_sign": "they agree", "bonds_cut": {"In–P": 3}, "net_bonds_gained_by_the_rest": {"P–P": 1}, "its_ligands": "It had 1 of its 1 ligand already.", "atoms_tried": 6, "largest_move_of_the_rest_Å": 1.67}], "from_the_starting_surface": [{"leaves_as": "In(g)", "its_unpaired_electrons_in_r²SCAN+rVV10": 1, "energy_eV": {"r²SCAN+rVV10": 5.54, "RPBE": 4.17, "rev-vdW-DF2": 4.62, "HSE06": 5.3}, "methods_on_the_sign": "they agree", "bonds_cut": {"In–P": 3}, "net_bonds_gained_by_the_rest": {"P–P": 2, "In–P": -2}, "atoms_tried": 2, "largest_move_of_the_rest_Å": 1.55, "with_the_rest_in_its_lowest_known_form": {"about": "Another calculation reached a lower structure of the remaining atoms, by taking InO off the surface with added O (1 in the cell). Getting there from this one may take several hops, which weren't calculated.", "energy_eV": {"r²SCAN+rVV10": 5.02, "RPBE": 3.9, "rev-vdW-DF2": 4.41, "HSE06": 4.75}}}]}, "the_modified_layer": {"about": "All in r²SCAN+rVV10, as means over each group. For the surface's own atoms, two numbers are the values before and after the modification. Bonds are judged by distance. A back bond joins two of the starting surface's atoms, other than H and terminal groups, and counts as broken once it's 25% longer or another atom has gone into it. ICOHP (more negative for a stronger covalent bond, and not a bond energy) and the bond order ICOBI come from our DFT code's own, still provisional projection, and compare only between bonds of the same elements. Bader's charges are left out where their basins are in doubt. Löwdin's depend on the projection, and show only trends.", "added_atoms": [{"atoms": "1 F, bonded to 1 In", "height_over_those_Å": 1.52, "Bader_charge_e": -0.75, "Löwdin_charge_e": -0.56, "F–In": {"length_Å": 1.977, "ICOHP_eV": -5.11, "ICOBI": 0.58}}, {"atoms": "1 H, bonded to 1 P", "height_over_those_Å": 1.1, "Bader_charge_e": -0.48, "Löwdin_charge_e": 0.07, "H–P": {"length_Å": 1.416, "ICOHP_eV": -6.45, "ICOBI": 0.96}}], "lowest_and_highest_added_atom_over_the_starting_top_Å": [0.73, 1.26], "mean_distance_to_the_nearest_like_added_atom_Å": {"F": 11.77, "H": 11.77}, "the_surface's_atoms": [{"atoms": "1 In, bonded to 1 F of the added atoms", "rise_Å": 0.38, "Bader_charge_e": [0.87, 1.25], "change_of_Löwdin_charge_e": 0.26, "back_bonds_an_atom": {"before": 3.0, "kept": 3.0}, "kept_back_bonds": {"to": "P", "length_Å": [2.512, 2.566], "ICOHP_eV": [-4.89, -4.34], "ICOBI": [0.911, 0.749]}}, {"atoms": "1 P, bonded to 1 H of the added atoms", "rise_Å": -0.37, "Bader_charge_e": [-0.82, -0.15], "change_of_Löwdin_charge_e": 0.18, "back_bonds_an_atom": {"before": 3.0, "kept": 3.0}, "kept_back_bonds": {"to": "In", "length_Å": [2.528, 2.581], "ICOHP_eV": [-4.8, -4.25], "ICOBI": [0.915, 0.744]}}], "broken_back_bonds_in_the_cell": 0}, "levels_eV": {"about": "The edges are the highest filled and lowest empty levels on the mesh, from the vacuum over the top face. The whole slab's are often states of its untreated back, so the upper half's take only levels with a third or more of their weight above about the starting slab's middle, and can jump by 1 eV or more as a level crosses that share. They are a thin slab's, which may be surface states, and aren't the bulk's ionisation energy or electron affinity.", "edges": {"r²SCAN+rVV10": {"before": {"whole_slab": [-5.41, -4.01], "upper_half": [-5.41, -4.01]}, "after": {"whole_slab": [-5.68, -4.21], "upper_half": [-5.68, -4.21]}}, "HSE06": {"before": {"whole_slab": [-5.6, -3.83], "upper_half": [-5.6, -3.83]}, "after": {"whole_slab": [-5.88, -4.05], "upper_half": [-5.88, -4.05]}}}, "rise_of_the_vacuum_level_over_the_held_atoms'_potential": {"r²SCAN+rVV10": 0.26, "RPBE": 0.26, "rev-vdW-DF2": 0.26, "HSE06": 0.28}}, "other_structures": {"others_that_r²SCAN+rVV10_relaxed_to_within_0.01_to_0.2_eV_a_cell": 5, "some_with_other_sites_or_bonds (which needn't be the next lowest)": [{"r²SCAN+rVV10_energy_above_this_one_eV_a_cell": 0.08, "added_atoms": "1 F bonded to 2 In, with at least one of those over 0.6 Å above it; 1 H bonded to 1 P. Broken bonds of the surface's own: 1."}]}, "structure": {"about": "Relaxed in r²SCAN+rVV10, in Cartesian Å, and without its 36 deepest atoms.", "cell": [[12.486, 0.0, 0.0], [0.0, 11.772, 0.0], [0.0, 0.0, 28.0]], "added": ["F 4.20 10.59 12.03", "H 6.37 2.24 11.51"], "others": ["P 2.06 1.70 10.83", "P 10.43 1.69 10.81", "P 6.25 7.56 10.81", "P 2.07 7.56 10.79", "P 10.42 7.54 10.76", "In 3.93 0.05 10.51", "P 6.22 1.36 10.41", "In 0.03 0.43 10.17", "In 4.16 6.34 10.15", "In 8.32 6.32 10.12", "In 0.01 6.29 10.12", "In 8.51 0.32 10.11", "In 6.20 8.82 8.57", "In 2.10 2.88 8.57", "In 2.10 8.81 8.54", "In 10.42 2.93 8.54", "In 10.43 8.80 8.54", "P 0.01 10.31 8.49", "P 4.14 4.43 8.49", "P 8.33 4.41 8.47", "P 0.02 4.39 8.47", "P 4.15 10.32 8.47", "P 8.33 10.25 8.44", "In 6.23 2.99 8.42"]}, "run_times": ["r²SCAN+rVV10 relaxation of the starting surface in our DFT code, with other functionals' single points (60 atoms): 1,436 s on 16 vCPUs (AMD EPYC 9755).", "r²SCAN+rVV10 relaxations of a gas in our DFT code, with other functionals' single points, 3 runs (1 to 2 atoms): 107 to 1,851 s each on 8 vCPUs (AMD EPYC).", "relaxations with the treatment undone, on the learned potential PET-MAD-S (1.6): 29 s on 16 vCPUs (Intel Xeon).", "r²SCAN+rVV10 relaxations of the surfaces that products leave behind, in our DFT code, with other functionals' single points, 2 runs (59 to 60 atoms): 1,839 to 3,367 s each on 16 vCPUs (AMD EPYC, Intel Xeon).", "HSE06 single points in our DFT code, from r²SCAN+rVV10's states, 2 runs (59 to 60 atoms): 3,435 to 3,872 s each on 32 vCPUs (AMD EPYC 9755, Intel Xeon).", "basin hopping on the learned potentials PET-MAD-XS and PET-MAD-S (1.6), 2 runs (62 atoms): 541 to 638 s each on 16 vCPUs (AMD EPYC).", "r²SCAN+rVV10 relaxations of a coverage's candidates in our DFT code, with other functionals' single points (62 atoms): 2,157 s on 16 vCPUs (AMD EPYC).", "relaxations with a learned potential, and not DFT, 2 runs (62 atoms): 1 s each on one shared H100.", "a look for atoms to remove, on the learned potential PET-MAD-S (1.6): 33 s on 16 vCPUs (Intel Xeon)."]}